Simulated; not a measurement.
{"formula": "MoSe2", "space_group": "R3m", "property": "point defect", "of": {"defect": "F on Se's site", "site": ["Se", "3a", 0, 0, 0.2489]}, "method": {"name": "r²SCAN+rVV10 supercell at one k-point, searched from several starting structures in PBEsol, corrected for its size, and set against HSE06's band edges", "program": "VASP 6.6.1, with our DFT code for the band edges and the permittivity, and pydefect 0.10.1 for the correction", "known_error": "Twenty donors' levels were 0.15 eV from measured ones on average, but the seven deeper than 0.1 eV were 0.4 off and the worst 1.4; formation energies were 0.5 eV off for Schottky and Frenkel pairs, nearly all in halides, and a like calculation of neutral oxygen vacancies was 0.8 eV off."}, "notes": ["F₂ is taken as no richer than at 1000 K and 1 bar, and all else is at 0 K."], "caution": "Some of these results are doubtful; see the notes after them.", "values": {"host_band_gap_eV": 1.41, "stable_charges": [1, 0, -1], "transition_levels": [{"charges": "+1/0", "above_valence_band_eV": 0.77, "below_conduction_band_eV": 0.64}, {"charges": "0/-1", "above_valence_band_eV": 1.28, "below_conduction_band_eV": 0.13}], "formation_energy_with_fermi_level_at_valence_band_top_eV": {"+1": 0.76, "0": 1.53, "-1": 2.81}, "formation_energy_with_fermi_level_in_mid_gap_eV": 1.47, "growth_for_these_energies": {"favours_the_defect": "most", "chemical_potentials_from_elements_at_0_K_eV": {"F": -3.47, "Se": -1.13}, "in_equilibrium_with": ["elemental Mo", "solid MoF₃ from the Materials Project"]}, "unpaired_electrons": {"+1": 0, "0": 1, "-1": 0}, "capture_of_a_carrier": {"charge_before": 0, "captures": "hole", "zero_phonon_line_eV": 0.77, "relaxation_energy_eV": 0.37, "mean_phonon_energy_meV": 21, "huang_rhys_factor": 17.3, "classical_barrier_to_nonradiative_capture_eV": 0.11, "emission_peak_if_radiative_eV": 0.4, "emission_width_at_300_K_eV": 0.33}}, "structure": {"cell": {"a": 3.308, "c": 19.602}, "sites": [["Mo", "3a", 0, 0, 0], ["Se", "3a", 0, 0, 0.2489], ["Se", "3a", 0, 0, 0.4178]], "relaxed_in": "r²SCAN+rVV10", "starting_structure": "a calculated one from the Open Quantum Materials Database"}, "ground_state": {"method": "r²SCAN+rVV10", "program": "our DFT code", "energy_above_hull_meV_per_atom": 0, "magnetic_order": "none"}, "notes_on_the_results": {"notes": ["Charges from +1 to −1 were calculated, in a supercell of 48 atoms whose images lie 10.1 Å apart. There, at one mean-value k-point, away from Γ, VASP relaxed ten defect structures with PBEsol, and then, with r²SCAN+rVV10, the best at each charge that the defect held. A relaxation stops, often at its first step in the second functional, once it is predicted to gain under 4 meV more in the first or 8 meV in the second, and that gain is counted. One that runs out of steps may have up to 50 meV left. The size correction (after Kumagai and Oba) uses a static permittivity of 6.9 to 16.4 by axis. Of two sites it is on the one that is lowest at a charge of +1, by 0.00 eV in PBEsol. Its other charges were started only there, and on another site its levels may differ.", "Aligned by the mean electrostatic potential, HSE06's valence-band top lies 0.22 eV below r²SCAN+rVV10's, and its conduction-band bottom 0.20 eV above r²SCAN+rVV10's, whose gap is 0.99 eV with the supercell's settings. Unless it is said below, a deep level stays put while those edges move, so its depth changes by that edge's shift.", "At a charge of +1, it has 3 Mo at 2.22 Å, where Se had 3 Mo at 2.53 Å, and lies 0.5 Å off the site. At a charge of 0, with one unpaired electron and 67% of the atoms' spin on one Mo, it has 3 Mo at 2.16 to 2.70 Å, where Se had 3 Mo at 2.53 Å, and lies 0.5 Å off the site. At a charge of −1, it has 2 Mo at 2.18 Å, where Se had 3 Mo at 2.53 Å, and lies 0.5 Å off the site.", "At a charge of 0 the defect can capture a hole from the valence-band top, which frees 0.77 eV. The atoms then move, by 2.7 amu^½ Å in mass-weighted distance, and give 0.37 eV to phonons, so the emission peaks at 0.40 eV. By the forces that set off that motion, the phonons' mean energy is 21 meV, and so the Huang–Rhys factor is 17. That makes the band 0.21 eV wide at half its height in the cold, and 0.33 eV at 300 K. The two states' parabolas cross 0.11 eV up, which is the classical barrier to capture without light. Any error in HSE06's gap passes into these energies. Stiff modes rule the phonons' mean energy, so the Huang–Rhys factor is a lower bound. In our tests in GaN, this method's emission peaks were 0.15 to 0.9 eV too low.", "The level (0/−1) lies inside r²SCAN's own conduction band, and would leave the gap if it moved with that edge to HSE06's. Only the nearest neighbours are listed, so longer bonds may be left out.", "The remaining notes are on the crystal's structure and ground state.", "At its size, the gap in r²SCAN+rVV10 is typically 20 to 40% too narrow, by our tests, and can be under half the real one."]}, "run_times": {"this_property": ["Our DFT code, r²SCAN single point, 2 runs (3 atoms): 2 s (196 k-points) and 3 s (722 k-points) on 4 vCPUs (AMD EPYC).", "Our DFT code, r²SCAN single point with band energies, 4 runs (3 atoms): from 3 s (196 k-points, bands at 19 k-points) to 4 s (432 k-points, bands at 4 k-points) on 4 vCPUs (AMD EPYC), summing to 14 s.", "Our DFT code, HSE06 single point with band energies (3 atoms, 256 k-points, bands at 4 k-points): 20 s on 16 vCPUs (AMD EPYC).", "Our DFT code, r²SCAN DFPT Γ-point phonons, permittivity and Born charges with their ground state (3 atoms, 256 k-points, 256-point k-mesh for the density and further k-points of its own for the field's response): 13 s on 4 vCPUs (AMD EPYC).", "pydefect, finite-size charge corrections, 14 runs: 2 to 5 s each on 4 vCPUs (AMD EPYC), summing to 43 s.", "Its runs, timed or not, include those on the perfect crystal, and any on an element, but not those behind its hull of competing phases."]}}